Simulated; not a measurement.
{"formula": "InNb4S8", "space_group": "P6_3/mmc", "property": "relaxed structure and formation energy", "method": {"name": "r²SCAN", "program": "dft", "known_error": "On compounds other than oxides and halides in our tests, it missed measured formation enthalpies by 0.06 eV per atom and volumes by 1.6% on average. Its competing phases and elements may have used any of our builds. Put on one zero, their energies agreed within 0.13 meV per atom in nine of ten, but about one magnetic run in fifty ended in another state."}, "notes": ["A learned potential took the relaxation's first steps, and DFT finished it. No distortion of lower symmetry was looked for, except any that an order of spins or orbitals brings, so the crystal may be unstable against one.", "The hull is built from a list of measured and predicted phases of these elements, in the same method. Most of those were relaxed by a learned potential and then loosely by DFT, which in a few left the potential's cell as it was.", "In our tests the cohesive energies of 22 transition metals missed by 0.4 eV per atom on average, and a compound carries its elements' errors in proportion.", "The states at the Fermi level are averaged over about 0.1 eV.", "A label such as Nb1 counts that element's sites, in the structure's order.", "The formation energy is relative to tetragonal In, bcc Nb and orthorhombic S₈."], "caution": "Some of these results are doubtful; see the notes after them.", "structure": {"cell": {"a": 6.742, "c": 13.124}, "sites": [["In", "2a", 0, 0, 0], ["Nb", "2b", 0, 0, 0.25], ["Nb", "6h", 0.4934, 0.9868, 0.25], ["S", "4f", "1/3", "2/3", 0.129], ["S", "12k", 0.1692, 0.3384, 0.6325]], "relaxed_in": "r²SCAN", "before_relaxation": {"source": "a guess, made by putting other elements into another crystal's structure, and relaxing or resizing it with learned potentials", "space_group": "P6_3/mmc", "cell": {"a": 6.712, "c": 13.647}, "sites": [["In", "2a", 0, 0, 0], ["Nb", "2b", 0, 0, 0.25], ["Nb", "6h", 0.4922, 0.9844, 0.25], ["S", "4f", "1/3", "2/3", 0.1324], ["S", "12k", 0.1672, 0.3344, 0.6367]]}}, "values": {"formation_energy_eV_per_atom": -1.213, "energy_above_hull_meV_per_atom": 0, "cohesive_energy_eV_per_atom": 5.19, "band_gap_eV": 0.0, "states_at_fermi_level_per_eV_per_atom": 0.3, "unenhanced_sommerfeld_coefficient_mJ_per_K2_per_mol_of_atoms": 0.71, "density_g_per_cm3": 4.78, "volume_Å3_per_atom": 19.87, "magnetic_order": "none", "dimensions_of_bonding": 3, "is_polar": false, "nearest_neighbours_Å": {"Nb–S": 2.45, "In–S": 2.63}, "neighbours": {"In": "6 S at 2.63 Å and 2 Nb at 3.28 Å [InS₆ octahedron, angles 81 to 99°]", "Nb1": "6 S at 2.51 Å, 2 In at 3.28 Å and 6 Nb at 3.37 Å [NbS₆ trigonal prism]", "Nb2": "6 S (2 at 2.45 and 4 at 2.50 Å) and 4 Nb (2 at 3.24 and 2 at 3.37 Å) [NbS₆ trigonal prism]", "S1": "3 Nb at 2.45 Å", "S2": "3 Nb (2 at 2.50 and 1 at 2.51 Å) and 1 In at 2.63 Å"}, "lowest_mixture_of_other_formulas": [{"formula": "Nb3S5", "space_group": "P1", "share_of_atoms": 0.615, "formation_energy_eV_per_atom": -1.31, "structure_is_from": "the Materials Project"}, {"formula": "In2S3", "space_group": "I4_1/amd", "share_of_atoms": 0.192, "formation_energy_eV_per_atom": -0.767, "structure_is_from": "the Materials Project"}, {"formula": "Nb2S3", "space_group": "P6_322", "share_of_atoms": 0.192, "formation_energy_eV_per_atom": -1.341, "structure_is_from": "our own calculations"}], "energy_above_that_mixture_meV_per_atom": -1}, "notes_on_the_results": {"notes": ["Through its 6 S, In shares faces with 2 Nb, and corners with 12 Nb. Through its 6 S, Nb1 shares faces with 2 In, and edges with 6 Nb. Through its 6 S, Nb2 shares edges with 6 Nb, and corners with 4 In.", "Learned potentials relaxed some other structures of this formula and put them higher, and DFT didn't calculate them, so one may still be lower. The nearest is in space group F-43m, and is estimated to lie about 45 meV per atom higher.", "The relaxed crystal is itself among the listed phases, one built by analogy with a form of NiNb₄S₈.", "Weak moments appear on a coarse mesh of k-points, but not on the finest."]}, "run_times": {"relaxation_and_ground_state": ["The learned potential PET-MAD, first guess at the structure, which DFT may not use (26 atoms): 11 s on 4 vCPUs (AMD EPYC).", "r²SCAN single point, 2 runs (26 atoms): 13 s (81 k-points, light settings) and 32 s (32 k-points, spin-polarised) on 4 vCPUs (AMD EPYC).", "r²SCAN single point, 12 runs (spin-polarised): from 11 s (26 atoms, 81 k-points, light settings) to 38 s (52 atoms, 54 k-points, light settings) on 16 vCPUs (AMD EPYC), summing to 4.2 min.", "r²SCAN relaxation (26 atoms, 108 k-points, spin-polarised, 7 steps): 42 s on 16 vCPUs (AMD EPYC).", "r²SCAN single point with band energies (26 atoms, 108 k-points, bands at 60 k-points): 12 s on 16 vCPUs (AMD EPYC).", "Together these used 85 vCPU-minutes."]}}